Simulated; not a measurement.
{"formula": "AgSbP2S6", "space_group": "P-1", "property": "one free layer's structure and bands, and the energy to peel it off the crystal", "method": {"name": "r²SCAN+rVV10, with HSE06 for the gap that is marked so", "program": "dft", "known_error": "In our tests its exfoliation energies lay within the wide scatter of measurements for three crystals and 35% under the one measurement for a fourth, the gaps of 11 monolayers were on average a fifth narrower than tunnelling spectra give on a substrate (which itself narrows them), and the ionisation energies of three dichalcogenides were within 0.15 eV of the usual values on a substrate, so that with the narrow gaps their affinities came out 0.4 to 0.6 eV too large, while wide-gap BN's ionisation energy was 1.5 eV too small. Those tests were all without HSE06."}, "notes": ["Here k is in the reciprocal vectors of the layer's cell.", "The layer's other figures leave out spin–orbit coupling.", "The shortest contact between the crystal's layers is S–S.", "The layer was relaxed with about 14 Å of vacuum between its images, keeping its symmetry, and wasn't tested for distortions or unstable vibrations. Its cell is converged to about 0.3% by its stress, with any steps made between relaxations in fixed cells.", "The space group and the ground state are the bulk crystal's, as are the sizes of the errors in the later notes, though their warnings about the method hold for the layer too.", "The remaining notes are on the crystal's structure and ground state.", "r²SCAN+rVV10 puts Cu's and Ag's filled d levels too high, so such a compound's gap is typically 0.6 to 1.1 eV too narrow, and can close."], "caution": "Some of these results are doubtful; see the notes after them.", "structure": {"free_layer": {"layer_group_in_its_standard_setting": "p-1", "cell": {"a": 6.376, "b": 11.78, "gamma": 93.71}, "columns": ["element", "x", "y", "height_Å"], "atoms": [["Ag", 0.0239, 0.3877, -0.637], ["Ag", 0.976, 0.6123, 0.637], ["Sb", 0.5218, 0.8045, -0.312], ["Sb", 0.4783, 0.1955, 0.312], ["P", 0.5217, 0.4984, -1.118], ["P", 0.9472, 0.0872, -0.158], ["P", 0.0528, 0.9128, 0.158], ["P", 0.4783, 0.5016, 1.118], ["S", 0.2581, 0.5157, -2.104], ["S", 0.1, 0.8401, -1.58], ["S", 0.748, 0.6228, -1.507], ["S", 0.1743, 0.1665, -1.383], ["S", 0.6501, 0.3383, -1.377], ["S", 0.6815, 0.0612, -1.31], ["S", 0.3185, 0.9388, 1.31], ["S", 0.3499, 0.6617, 1.377], ["S", 0.8257, 0.8335, 1.383], ["S", 0.252, 0.3772, 1.507], ["S", 0.9, 0.1599, 1.58], ["S", 0.7419, 0.4843, 2.104]], "relaxed_in": "r²SCAN+rVV10"}, "bulk_crystal": {"cell": {"a": 6.353, "b": 7.313, "c": 9.625, "alpha": 93.44, "beta": 90.62, "gamma": 95.38}, "sites": [["Ag", "2i", 0.0497, 0.4973, 0.3201], ["Sb", "2i", 0.4748, 0.1577, 0.2186], ["P", "2i", 0.0539, 0.894, 0.9242], ["P", "2i", 0.4506, 0.3808, 0.5639], ["S", "2i", 0.123, 0.0082, 0.7468], ["S", "2i", 0.1875, 0.3162, 0.0815], ["S", "2i", 0.2102, 0.2375, 0.4538], ["S", "2i", 0.3107, 0.8006, 0.019], ["S", "2i", 0.3073, 0.765, 0.403], ["S", "2i", 0.3363, 0.5091, 0.7459]], "relaxed_in": "r²SCAN+rVV10", "starting_structure": "a guess, made by putting other elements into another crystal's structure, and relaxing or resizing it with learned potentials"}}, "values": {"exfoliation_energy_meV_per_Å2": null, "exfoliation_energy_without_relaxing_the_layer_meV_per_Å2": 19.7, "layer_band_gap_eV": null, "layer_spacing_in_the_crystal_Å": 5.97, "shortest_contact_between_layers_Å": 3.39}, "ground_state": {"method": "r²SCAN+rVV10", "program": "dft", "energy_above_hull_meV_per_atom": 0, "magnetic_order": "none"}, "notes_on_the_results": {"notes": ["As the free layer relaxes it breaks or forms bonds (Ag–Ag goes from 3.53 to 2.97 Å), so it's no longer the crystal's layer. So the relaxed layer's figures are unreliable, and none is given as a value. Its structure is given as its runs left it.", "Where the edges lie is less sure than the gap, since other valleys may come close.", "In HSE06, by the DFT code, at the same positions and without spin–orbit coupling, the layer's gap is 2.30 eV, indirect by 0.20 eV. The crystal's gap in HSE06 is 1.95 eV.", "In the DFT code's r²SCAN+rVV10, the layer's gap is 1.65 eV with spin–orbit coupling and 1.68 eV without."]}, "run_times": {"this_property": ["r²SCAN+rVV10 single point, 15 runs (20 atoms): from 6 s (40 k-points) to 14 s (8 k-points, cell with vacuum) on 16 vCPUs (AMD EPYC), summing to 2.4 min.", "r²SCAN+rVV10 single point (20 atoms, 6 k-points, cell with vacuum): 22 s on 4 vCPUs (AMD EPYC).", "r²SCAN+rVV10 relaxation in a fixed cell, 5 runs (20 atoms, 8 k-points, cell with vacuum): from 19 s (12 steps) to 23 s (8 steps) on 16 vCPUs (AMD EPYC), summing to 1.7 min.", "r²SCAN+rVV10 single point with band energies, 6 runs (20 atoms, 8 k-points, cell with vacuum): from 24 s (bands at 34 k-points) to 51 s (bands at 68 k-points) on 16 vCPUs (AMD EPYC), summing to 3.0 min.", "HSE06 single point with band energies, 2 runs (20 atoms): 43 s (4 k-points, bands at 4 k-points, cell with vacuum) and 43 s (40 k-points, bands at 2 k-points) on 32 vCPUs (AMD EPYC).", "r²SCAN+rVV10+SOC single point with band energies (20 atoms, 6 k-points, bands at 12 k-points, cell with vacuum): 42 s on 16 vCPUs (AMD EPYC).", "Together these used 2.9 vCPU-hours."]}}